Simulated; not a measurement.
{"film": "amorphous In–Ga–Zn oxide (In:Ga:Zn = 1:1:4)", "defect": "one added H", "series": "Added H atoms in amorphous In–Ga–Zn oxide (In:Ga:Zn = 1:1:4), from site to site", "method": "Plane-wave PAW DFT in our DFT code, at the one k-point (¼, ¼, ¼) and at the film's own fixed lattice. r²SCAN found the structures, with the middle of a smooth cutoff at 330 eV in the searches and then at 540 eV. HSE06, DD-PBE0 and HISS are single points at those structures, at 510 eV. DD-PBE0 has 1/ε∞ = 0.272 of exact exchange, by the film's calculated ε∞, and HISS is a double range-separated hybrid. An even number of electrons was relaxed without spin, and then tested for a lower magnetic state in r²SCAN, but in the hybrids only at saddles with a narrow gap. \"HSE06, relaxed\" is no single point, but has each structure converged again in HSE06. At each charge DFT relaxed starting structures about the site, and for a full shell that stayed there a learned potential proposed more. The lowest form at the site was taken, which needn't be the lowest in the cell. Where hops were searched, it then settled, step by step, into any lower minimum that it reaches with its electrons kept, either over less than 0.2 eV or, if that minimum is no hop away, by a way no higher than its lowest hop. Values are for the settled form unless they say otherwise. H was searched throughout one sphere, of radius 3.5 Å about an O, so its forms lie at different places. At +1 it's a hydroxyl. At −1 it was searched as H⁻ on metal, and separately as a hydroxyl beside two electrons that metals trap within 4.2 Å of the H, and a level takes the lower of those in each method unless it says otherwise. That second search mostly began by drawing two metals together as the O between them made way. It had no learned potential, hops or settling, so how fast its form arises is unknown, and charge 0 wasn't started from it. A formation energy has the Fermi level at the conduction edge, counts O from ½O₂ and H from ½H₂ at rest, and has Kumagai and Oba's correction for a charge's images. A level (q/q′) is the Fermi level at which those charges tie. Levels are counted from the same method's conduction edge in the perfect cell, with its atoms at rest, so a negative one is in the gap and a positive one in the band. That edge is at Γ, from a 2×2×2 mesh. Electrons that spread over more than a quarter of the atoms are the band's, and give no value. Atoms' shares and charges, lengths and harmonic wavenumbers are r²SCAN's. A free energy adds the ideal gas and three modes for each atom that comes or goes, and no other change in the film's vibrations or edges. To see whether the glass itself had relaxed, each full shell's form was undone, with any missing O put back in the best of up to 25 holes. A form one hop away wasn't, and may include such a gain. It's the end of one of the lowest few hops, and others may end lower. In, Ga and Zn count as bonded to O within 2.65, 2.35 and 2.5 Å, and to H within 2.45, 2.2 and 2.25. A bond to O is broken or made if it passes that by 0.15 Å on both sides. Coordinates are in Å from the O, the vacant site, the H or the middle of two H.", "film's_making": "The film is modelled by 6 cubic, periodic and stoichiometric cells of 156 atoms, with no surface and no hydrogen of their own. A learned potential cooled each from a melt, at 10 K/ps from 1,900 to 700 K, at no pressure. 2 more of this film's cells were dropped for beginning to crystallise. r²SCAN relaxed the cells to zero pressure, though a cube keeps a shear stress of about 1 GPa, and aged them: it put a vacancy (neutral, and +2) or a proton at each O, or a hydride beside each metal atom, relaxed, undid that and relaxed again, and kept any form that was over 0.04 eV lower with no O–O or metal–metal bond. A wider search can still find lower ones. A sputtered or ALD film isn't made so, and its structure may differ.", "known_errors": "At 34 sites r²SCAN's search was repeated with twice the effort and another seed. Of their 60 forms, 49 kept their energy within 0.05 eV. Seven came out lower, by up to 0.4 eV (about 30% of r²SCAN's gap), and four higher, by up to 0.75. Forms in five compositions were relaxed again in cells eight times as large, in r²SCAN at the lower cutoff and with no new search. Some bare vacancies then gave their electrons to the band, and fell by 0.4 to 1.5 eV (30% of r²SCAN's gap or more), so the small cell can hold forms that a film wouldn't. They were all three neutral ones whose filled level lay within 0.3 eV of the conduction edge, three of 13 from there to 0.7, and seven of nine at +1 within 0.6, but none of 13 deeper forms. With electrons kept at the defect, 39 levels moved by 0.05 eV (root mean square; 4% of that gap), and 81 formation energies by 0.06, but 20 others, in which more than five atoms move over 0.5 Å, by 0.18 (15%). At the same structures, 16 r²SCAN levels differed in VASP by 0.04 eV, and 40 formation energies by 0.07 (root mean squares; 3 and 5% of the gap). From each method's conduction edge, 29 levels lay on average 0.57 eV higher in r²SCAN than in the RPA with G₀W₀'s edge, and 0.40 higher in HSE06 (19 and 14% of G₀W₀'s gap). DD-PBE0's and HISS's differed from the RPA's by 2 and 5% of it (root mean squares), though their gaps are 17% wider. Those tests were made before the hydroxyl was searched at −1. With about twice the starts its energy stayed within 0.05 eV at 17 of 24 sites, fell at six, by up to 0.3 eV (about 25% of r²SCAN's gap), and rose at one, by 0.4. A site then also starts from the whole cell's other minima, which lowered about one in eight, by a median of 0.3 eV and up to 1.2. Others may be missed by as much. In cells eight times as large, 20 forms with two electrons trapped beside one H were relaxed again too. Five of the nine whose filled level lay over r²SCAN's conduction edge or within 0.3 eV of it gave them to the band, but none of 11 deeper ones. With their electrons kept, their levels moved by 0.05 eV (root mean square; 3% of r²SCAN's gap). With the hydroxyl, 13 r²SCAN levels differed in VASP by 0.02 eV (2% of the gap), and 11 lay on average 0.57 eV over the RPA's, HSE06's 0.36 over, DD-PBE0's 0.04 under and HISS's 0.06 over (19, 12, 1 and 2% of G₀W₀'s gap). The correction for images puts its whole charge at the H, which by a model of two point charges lowers its level by about 0.02 eV.", "lab_check": "We found no measured thermodynamic level or formation energy of this defect in an amorphous film, so those and their trends with composition are unchecked. r²SCAN and HSE06 make H a shallow donor in crystalline ZnO, In₂O₃ and β-Ga₂O₃, as H or muonium is observed to be, while DD-PBE0 and HISS put its (+1/−1) level 0.3 eV under β-Ga₂O₃'s conduction edge. In dense amorphous InGaZnO₄ each method makes the lowest H⁺ stabler than the lowest H⁻ up to the conduction edge, in all eight cells, and in HSE06 no neutral atom was stable at any of 58 sites, as measured carriers and muons imply. A hydroxyl beside two trapped electrons, which was searched after that check, is stabler than the cell's lowest H⁺ at the edge in one of them in DD-PBE0 and HISS, and in none in r²SCAN or HSE06. With no bar set, H⁻'s filled level there (at the 50 or so sites where it stood out from the valence band) was on average 27% shallower in HSE06 than a measured state that grows with H but may be OH's, and 3 to 6% deeper in HISS and DD-PBE0. Five of hydrogen's harmonic wavenumbers in crystalline ZnO and In₂O₃ were 5.3% from measured ones in r²SCAN (root mean square, with the stretches' anharmonicity taken out), which just misses our bar of 5%. HSE06's gap of amorphous InGaZnO₄ is 21% under measured ones, and DD-PBE0's and HISS's are 8 to 9% over.", "cell": {"atoms": "In12 Ga12 Zn48 O84", "side_Å": 12.46, "film's_density_g/cm³": 5.7}, "site": "cell 3, site 145, an O that was chosen at random, apart from its cell's others", "cell's_gap_eV": {"r²SCAN": 1.22, "HSE06": 2.38, "DD-PBE0": 3.29, "HISS": 3.27, "HSE06, relaxed": 2.44}, "calculated_static_permittivity_in_the_correction": 12.2, "charges": [{"charge": "+1", "starting_structures": "52, of which 13 went to another place or bonding", "hydrogen_is": "a hydroxyl", "hydrogen": [{"nearest_O_Å": 0.987, "next_O_Å": 1.9, "between_those_O_Å": 2.87, "nearest_O's_metals": "Zn at 2.05 Å (4 O), Zn at 2.05 Å (4 O), Zn at 2.15 Å (4 O)", "Bader_charge_e": 0.61}], "from_the_chosen_site_Å": 2.01, "film's_change": {"furthest_move": "O by 0.85 Å", "move_over_0.5_Å": "1 O", "bonds_broken": "1 Zn–O"}, "atoms_within_3.5_Å_xyz": "H 0.00 0.00 0.00; O 0.61 -0.61 0.47; O -1.00 1.46 -0.68; Zn 2.43 -0.32 -0.43; Zn 0.86 0.19 2.34; Zn -0.42 -2.50 0.35; Zn -0.45 2.55 0.89; O -0.73 1.36 2.53; O -2.24 -1.97 -0.14; Ga -2.84 1.32 -0.75; Zn -0.30 2.30 -2.28; O 2.19 -1.36 -2.04; Zn -2.31 -1.41 -1.91; O 3.00 1.45 -0.78; O -0.93 -2.44 2.24; In -2.66 -1.30 1.76", "H's_wavenumbers_cm⁻¹": [3332, 1025, 972], "formation_energy_eV": {"r²SCAN": -1.11, "HSE06": -0.93, "DD-PBE0": -0.55, "HISS": -0.6, "HSE06, relaxed": -0.9}, "of_which_the_images'_correction_in_r²SCAN_eV": 0.13, "to_add_for_a_free_energy_eV": {"for its H, against 0.05 bar of H₂": {"100 °C": 0.45}}}, {"charge": "0", "searched_without": "any start from the hydroxyl beside trapped electrons, which with one electron may be a form too, and the lowest", "starting_structures": "2, of which 1 gave electrons to the conduction band", "hydrogen_is": "H on metal", "hydrogen": [{"nearest_O_Å": 2.379, "its_metals": "Zn at 1.78 Å (4 O), Zn at 1.79 Å (3 O)", "Bader_charge_e": -0.2}], "from_the_chosen_site_Å": 2.57, "film's_change": {"furthest_move": "O by 0.83 Å", "move_over_0.5_Å": "1 O", "bonds_made": "1 Zn–O"}, "formation_energy_eV": {"r²SCAN": 1.92, "HSE06": 2.34, "DD-PBE0": 2.39, "HISS": 2.6}}, {"charge": "−1", "searched_as": "H⁻ on metal", "starting_structures": "45, of which 5 went to another place or bonding and 4 gave electrons to the conduction band", "hydrogen_is": "H on metal", "hydrogen": [{"nearest_O_Å": 2.589, "its_metals": "Zn at 1.67 Å (3 O), Zn at 1.74 Å (4 O)", "Bader_charge_e": -0.43}], "from_the_chosen_site_Å": 2.57, "film's_change": {"furthest_move": "O by 1.30 Å", "move_over_0.5_Å": "2 O", "bonds_broken": "2 Zn–O", "bonds_made": "1 Zn–O"}, "atoms_within_3.5_Å_xyz": "H 0.00 0.00 0.00; Zn 0.77 -1.21 0.86; Zn -1.18 -0.49 -1.18; O -2.30 -1.17 0.24; O 2.23 -0.10 1.50; O -0.05 2.69 -0.18; O 0.15 -0.83 -2.62; In -1.83 -0.42 2.12; Ga -1.84 2.35 -0.25; O -0.09 -1.47 2.63; O 0.96 -2.86 -0.26; O -2.27 1.23 -1.63; O -2.44 1.58 1.33; Zn 1.79 0.23 -2.84; Zn 3.43 0.66 0.17", "H's_wavenumbers_cm⁻¹": [1473, 1050, 553], "highest_filled_Kohn–Sham_level_with_over_8%_on_H,_where_near_or_over_the_valence_edge_eV": {"r²SCAN": -0.63, "HSE06": -1.66, "DD-PBE0": -2.55, "HISS": -2.44, "HSE06, relaxed": -1.73}, "formation_energy_eV": {"r²SCAN": 1.37, "HSE06": 1.23, "DD-PBE0": 0.83, "HISS": 0.87, "HSE06, relaxed": 1.2}, "of_which_the_images'_correction_in_r²SCAN_eV": 0.12, "to_add_for_a_free_energy_eV": {"for its H, against 0.05 bar of H₂": {"100 °C": 0.31}}}, {"charge": "−1", "searched_as": "a hydroxyl beside two trapped electrons", "starting_structures": "95, of which 53 gave electrons to the conduction band, 4 went to another place or bonding and 1 trapped their charge elsewhere in the film, but the structure given came from a search of the whole cell, whose runs are in that one's record", "hydrogen_is": "a hydroxyl", "hydrogen": [{"nearest_O_Å": 0.985, "next_O_Å": 1.94, "between_those_O_Å": 2.91, "nearest_O's_metals": "Zn at 2.03 Å (4 O), Zn at 2.04 Å (4 O), Zn at 2.14 Å (4 O)", "Bader_charge_e": 0.61}], "trapped_electrons": {"of_the_highest_filled_level": "In with 5 O has 19% (and gains 0.62 e), In with 4 O has 12% (and gains 0.37 e)", "closest_of_those_metals": "In–In at 2.94 Å, against 3.75 in the perfect film"}, "from_the_chosen_site_Å": 2.05, "film's_change": {"furthest_move": "O by 1.45 Å", "move_over_0.5_Å": "3 O, 1 Zn and 1 In", "bonds_broken": "1 In–O and 2 Zn–O", "bonds_made": "1 Zn–O"}, "atoms_within_3.5_Å_xyz": "H 0.00 0.00 0.00; O 0.65 -0.58 0.46; O -1.01 1.50 -0.71; Zn -0.43 -2.42 0.36; Zn 0.87 0.22 2.32; Zn 2.43 -0.32 -0.49; O -2.12 -1.72 -0.22; Zn -0.47 2.57 0.87; O -0.66 1.42 2.52; Ga -2.85 1.32 -0.78; Zn -0.32 2.32 -2.31; O 2.15 -1.35 -2.10; Zn -2.34 -1.38 -2.00; O 2.98 1.46 -0.82; O -1.08 -2.38 2.20", "H's_wavenumbers_cm⁻¹": [3368, 1014, 948], "trapped_electrons'_Kohn–Sham_level_eV": {"r²SCAN": -0.03, "HSE06": -0.59, "DD-PBE0": -1.39, "HISS": -1.04, "HSE06, relaxed": -0.76}, "formation_energy_eV": {"r²SCAN": 0.78, "HSE06": 0.44, "DD-PBE0": 0.08, "HISS": 0.23, "HSE06, relaxed": 0.41}, "of_which_the_images'_correction_in_r²SCAN_eV": 0.07, "to_add_for_a_free_energy_eV": {"for its H, against 0.05 bar of H₂": {"100 °C": 0.45}}}], "level_(+1/−1)_from_the_conduction_edge_eV": {"r²SCAN": 0.95, "HSE06": 0.69, "DD-PBE0": 0.32, "HISS": 0.42, "HSE06, relaxed": 0.66}, "that_level_with_each_form_at_−1_eV": {"searched as H⁻ on metal": {"r²SCAN": 1.24, "HSE06": 1.08, "DD-PBE0": 0.69, "HISS": 0.73, "HSE06, relaxed": 1.05}, "searched as a hydroxyl beside two trapped electrons": {"r²SCAN": 0.95, "HSE06": 0.69, "DD-PBE0": 0.32, "HISS": 0.42, "HSE06, relaxed": 0.66}}, "stable_charge_at_the_conduction_edge,_before_any_hop": {"r²SCAN": "+1", "HSE06": "+1", "DD-PBE0": "+1", "HISS": "+1", "HSE06, relaxed": "+1"}, "those_methods_agree_on_it": true, "notes": ["At charge 0, in relaxed HSE06, the electrons lie in the conduction band, so there is no value.", "At charge 0, the program warns of gap_may_close in relaxed HSE06.", "At charge 0, relaxing in HSE06 led to another structure, with a move of 1.5 Å, so that has no value.", "In the second form at −1, in r²SCAN, the highest filled level lies over the conduction edge or within 0.3 eV of it, so in a larger cell the band may take its electrons."], "note_on_the_runs": "A run of rough relaxations has up to four, with the time of all and the steps of the longest.", "run_times": ["rough r²SCAN relaxations of a search, in our DFT code, 31 runs (156 to 157 atoms): 44 to 480 s each on 8 vCPUs (AMD EPYC, Intel Xeon).", "relaxations with a learned potential, and not DFT, 2 runs (157 atoms): 7 s each on one shared H100.", "r²SCAN relaxation and single point, in our DFT code, 4 runs (157 atoms): 192 to 518 s each on 8 vCPUs (AMD EPYC, Intel Xeon).", "single points in HSE06, DD-PBE0, HISS, with the search for lower states, in our DFT code, 4 runs (156 to 157 atoms): 35 to 137 s each on one H200.", "HSE06 relaxation and single point, in our DFT code, 4 runs (156 to 157 atoms): 19 to 57 s each on one H200.", "r²SCAN force constants by finite differences, in our DFT code, 3 runs (157 atoms): 230 to 874 s each on 8 vCPUs (AMD EPYC, Intel Xeon).", "the molecule H₂ in each method, in our DFT code (2 atoms): 51 s on one H200.", "rough r²SCAN relaxations of a search, in our DFT code, 26 runs (156 to 157 atoms): 127 to 1,902 s each on 4 vCPUs (AMD EPYC, Intel Xeon).", "single points in HSE06, DD-PBE0, HISS, with the search for lower states, in our DFT code (157 atoms): 39 s on one H100.", "HSE06 relaxation and single point, in our DFT code (157 atoms): 22 s on one H100.", "r²SCAN relaxation and single point, in our DFT code (156 atoms): 13 s on one H200.", "single points in r²SCAN, HSE06, DD-PBE0, HISS, with the search for lower states, in our DFT code (156 atoms): 111 s on one H200.", "single points in HSE06, with the search for lower states, in our DFT code (156 atoms): 31 s on one H200."]}